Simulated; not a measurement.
{"formula": "CuInAl", "space_group": "P4/nmm", "property": "relaxed structure and formation energy", "method": {"name": "r²SCAN", "program": "dft", "known_error": "On alloys and other crystals with few anions or none in our tests, it missed measured formation enthalpies by 0.05 eV per atom and volumes by 1.5% on average. Its competing phases and elements may have used any of our builds. Put on one zero, their energies agreed within 0.13 meV per atom in nine of ten, but about one magnetic run in fifty ended in another state."}, "notes": ["A learned potential took the relaxation's first steps, and DFT finished it. No distortion of lower symmetry was looked for, except any that an order of spins or orbitals brings, so the crystal may be unstable against one.", "The hull is built from a list of measured and predicted phases of these elements, in the same method. Most of those were relaxed by a learned potential and then loosely by DFT, which in a few left the potential's cell as it was.", "In our tests the cohesive energies of 22 transition metals missed by 0.4 eV per atom on average, and a compound carries its elements' errors in proportion.", "The states at the Fermi level are averaged over about 0.1 eV.", "The formation energy is relative to fcc Cu, tetragonal In and fcc Al.", "Our list of phases has no other structure of this formula, so none was compared."], "structure": {"origin_choice": 2, "cell": {"a": 4.254, "c": 6.009}, "sites": [["Cu", "2c", 0.25, 0.25, 0.2794], ["In", "2a", 0.75, 0.25, 0], ["Al", "2b", 0.75, 0.25, 0.5]], "relaxed_in": "r²SCAN", "before_relaxation": {"source": "a calculated one from the Open Quantum Materials Database", "space_group": "P4/nmm", "origin_choice": 2, "cell": {"a": 4.295, "c": 6.043}, "sites": [["Cu", "2c", 0.25, 0.25, 0.2828], ["In", "2a", 0.75, 0.25, 0], ["Al", "2b", 0.75, 0.25, 0.5]]}}, "values": {"formation_energy_eV_per_atom": -0.103, "energy_above_hull_meV_per_atom": 61, "cohesive_energy_eV_per_atom": 3.4, "band_gap_eV": 0.0, "states_at_fermi_level_per_eV_per_atom": 0.28, "unenhanced_sommerfeld_coefficient_mJ_per_K2_per_mol_of_atoms": 0.67, "density_g_per_cm3": 6.27, "volume_Å3_per_atom": 18.12, "magnetic_order": "none", "dimensions_of_bonding": 3, "is_polar": false, "nearest_neighbours_Å": {"Cu–Al": 2.51, "Cu–In": 2.71}, "neighbours": {"Cu": "4 Al at 2.51 Å and 4 In at 2.71 Å", "In": "4 Cu at 2.71 Å, 2 Al at 3.00 Å and 4 In at 3.01 Å", "Al": "4 Cu at 2.51 Å, 2 In at 3.00 Å and 4 Al at 3.01 Å"}, "lowest_mixture_of_other_formulas": [{"formula": "CuAl", "space_group": "C2/m", "share_of_atoms": 0.667, "formation_energy_eV_per_atom": -0.238, "structure_is_from": "the Materials Project"}, {"formula": "In", "space_group": "Cmce", "share_of_atoms": 0.333, "formation_energy_eV_per_atom": -0.019, "lies_below_the_elements_reference": true, "structure_is_by_analogy": true}], "energy_above_that_mixture_meV_per_atom": 61}, "notes_on_the_results": {"notes": ["No lower state came from starting with parallel spins."]}, "run_times": {"relaxation_and_ground_state": ["The learned potential PET-MAD, first guess at the structure, which DFT may not use (6 atoms): 11 s on 4 vCPUs (Intel Xeon).", "r²SCAN single point, 5 runs (6 atoms): from 5 s (294 k-points, light settings) to 8 s (768 k-points) on 4 vCPUs, summing to 34 s.", "r²SCAN relaxation (6 atoms, 360 k-points, 5 steps): 9 s on 4 vCPUs (AMD EPYC).", "r²SCAN relaxation (6 atoms, 768 k-points, 4 steps): 7 s on 16 vCPUs (AMD EPYC).", "r²SCAN single point with band energies (6 atoms, 392 k-points, bands at 207 k-points): 9 s on 4 vCPUs (AMD EPYC).", "Together these used 6.1 vCPU-minutes."]}}